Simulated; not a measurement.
{"material": "P4/mmm BaNb₄O₆(001) on I4/mmm Pt₂Si(100)", "family": "joints between two conductors", "design": {"substrate": "Pt2Si", "film": "BaNb4O6", "fit": 1}, "method": "One abrupt interface between two stoichiometric slabs in vacuum, at 0 K, with the film strained to the substrate. Indices are on the axes of each space group's standard setting. Each crystal was relaxed beforehand in r²SCAN+rVV10 in VASP. The learned potential PET-MAD ranked its faces and endings, and with D3 chose the arrangement, and but for magnetic metals and some other magnets set the film's thinning and inner displacements and each slab's far face, which DFT holds as they are. r²SCAN+rVV10 in our DFT code (PAW, 480 eV, dipole correction) relaxed up to 6 Å on each side of the interface, and the same atoms of each slab alone, for up to three pairs of endings. The values are those of the pair with the highest work of separation less the cost of its two cuts, which is the potential's less what the bare slabs gain in DFT.", "check_against_measurements": {"summary": "The works were compared with published values for 30 pairs. The 6 pairs of solid elements, whose values rest on estimated surface energies, were 0.27 J/m² off (root mean square), but the 24 of a metal on a carbide, nitride or boride, mostly measured as liquid drops and then raised by 28% (the median by which the solid metals' calculated surface energies exceed their liquids' measured surface tensions), were 1.3 J/m² too high on average, and their differences hardly beat predicting none (1.15 against 1.26 J/m²). The work functions of 41 faces, nearly all of elements, were 0.31 eV off, and 0.11 eV too low on average. Works between other compounds, and the distance, are unchecked. About a fifth of the library was added after this comparison: most of its magnets, ordered alloys and semimetals, every crystal of over 24 atoms, and those with Pr, Nd or a noble gas.", "properties": {"work of separation": {"bar": "missed, with an error in a change of 1.18 J/m², against a bar of 0.45 and 1.44 for predicting no change", "least_change_taken_as_resolved": "1.45 J/m²"}, "contact potential": {"bar": "missed, with an error in a change of 0.41 eV, against a bar of 0.30 and 0.82 for predicting no change", "least_change_taken_as_resolved": "0.45 eV"}}}, "warnings": ["Nothing tests how far the two crystals would react in time, or whether this interface could be grown. Other faces, endings or oxygen contents can give very different values."], "substrate": {"formula": "Pt2Si", "space_group": "I4/mmm", "lattice_lengths_A": [3.938, 3.938, 5.954], "face": "(100)", "cells_in_the_ending": 1, "outer_planes_before_relaxing": "Pt₂Si, Pt₂Si at 2.0 Å", "on_the_relaxed_bare_face": "each element's outermost atom lies at a depth of 0.0 Å for Si and 0.1 Å for Pt", "bare_work_function_eV": 5.33}, "film": {"formula": "BaNb4O6", "space_group": "P4/mmm", "lattice_lengths_A": [4.181, 4.181, 8.195], "face": "(001)", "cells_in_the_ending": 1, "outer_planes_before_relaxing": "NbO₂, Nb₂O at 2.1 Å", "on_the_relaxed_bare_face": "each element's outermost atom lies at a depth of 0.0 Å for O, 0.1 Å for Nb and 6.2 Å for Ba", "note": "The lattice lengths are the unstrained crystal's, and the bare levels the strained film's.", "bare_work_function_eV": 3.17}, "fit": "4 cells of BaNb₄O₆(001) on 3 of Pt₂Si(100), with [110] along [001], in 70.3 Å² and 142 atoms; the film is strained by +0.7% and −0.1% in the plane and −0.1% along its normal", "values": {"work_of_separation_J_per_m2": 1.28, "shortest_distance_across_A": 2.65, "contact_potential_eV": -2.17}, "standard_errors": {"work_of_separation_J_per_m2": 0.01, "contact_potential_eV": 1.0, "shortest_distance_across_A": 0.29}, "definitions": {"work_of_separation_J_per_m2": "The energy to part the interface into two relaxed slabs, with the film still strained.", "shortest_distance_across_A": "The shortest distance between an atom of the substrate and one of the film.", "contact_potential_eV": "The film's work function less the substrate's, on the bare faces that join.", "standard_errors": "Rough allowances for tied endings, a field in a slab, charge in r²SCAN's bands or a semimetal's gap on the k-mesh. They aren't statistical, and leave out the method's own error."}, "search": ["the learned potential PET-MAD, with D3's dispersion, relaxed 32 placings of 2 pairs of endings, and has a work of separation of 1.44 J/m² for this one", "Pt₂Si ends, before relaxing and in one cell of its face, in Pt₂Si, Pt₂Si at 2.0 Å", "BaNb₄O₆ ends, before relaxing and in one cell of its face, in NbO₂, Nb₂O at 2.1 Å"], "other_endings": ["in the same DFT with BaNb₄O₆ ending in BaO, NbO₂ at 2.0 Å, which ranks 0.02 J/m² behind: contact potential −4.17 eV and work of separation 1.26 J/m², with a bare work function of 1.16 eV for BaNb₄O₆ and O–Si nearest across (its joined cell's furthest atom, of Ba, moved 0.59 Å)", "another pair of endings ties with the first, in this ranking or in the potential's alone, so its values could have come first"], "bonding": "shortest distance across 2.65 Å (Nb–Pt, the film's atom first); contacts within 1.17 times their covalent radii and 0.7 Å of both atoms' shortest: Nb–Pt 7.1 per nm² at 2.65–3.02 Å, Nb–Si 1.4 per nm² at 2.75 Å", "structure": {"cell_A": [[0.0, 5.954, 0.0], [-11.814, 0.0, 0.0], [0.0, 0.0, 40.32]], "symbols": "Pt Pt Si Pt Pt Si Pt Pt Si Pt Pt Si Pt Pt Si Pt Pt Si Pt Pt Si Pt Pt Si Pt Pt Si Pt Pt Si Pt Pt Si Pt Pt Si Pt Pt Si Pt Pt Si Pt Pt Si Pt Pt Si Pt Pt Si Pt Pt Si Ba O O O Nb Nb Nb O Nb O O Ba O O O Nb Nb Nb O Nb O O Ba O O O Nb Nb Nb O Nb O O Ba O O O Nb Nb Nb O Nb O O Ba O O O Nb Nb Nb O Nb O O Ba O O O Nb Nb Nb O Nb O O Ba O O O Nb Nb Nb O Nb O O Ba O O O Nb Nb Nb O Nb O O", "substrate_atoms": 54, "positions_from_the_learned_potential_A": [[-7.88, 1.57, 6.78], [-7.88, 4.38, 6.79], [-5.91, 2.98, 6.71], [-5.91, 4.48, 8.73], [-5.91, 1.47, 8.72], [-7.88, 0.0, 8.6], [-7.88, 1.48, 10.66], [-7.88, 4.47, 10.66], [-5.91, 2.98, 10.66], [-5.9, 4.45, 12.63], [-5.9, 1.5, 12.62], [-7.87, 0.0, 12.62], [-7.86, 1.51, 14.56], [-7.87, 4.45, 14.55], [-5.91, 2.97, 14.7], [-5.96, 4.55, 16.58], [-5.87, 1.46, 16.59], [-7.86, 0.03, 16.52], [-3.94, 1.57, 6.78], [-3.94, 4.38, 6.79], [-1.97, 2.98, 6.71], [-1.97, 4.48, 8.73], [-1.97, 1.47, 8.72], [-3.94, 0.0, 8.6], [-3.94, 1.48, 10.66], [-3.94, 4.47, 10.66], [-1.97, 2.98, 10.66], [-1.98, 4.45, 12.63], [-1.97, 1.5, 12.62], [-3.94, 5.95, 12.63], [-3.94, 1.5, 14.56], [-3.94, 4.45, 14.59], [-1.97, 2.97, 14.7], [-1.92, 4.55, 16.58], [-2.01, 1.46, 16.58], [-3.94, 5.93, 16.54], [-0.0, 1.57, 6.78], [-0.0, 4.38, 6.79], [-9.85, 2.98, 6.71], [-9.85, 4.48, 8.73], [-9.85, 1.47, 8.72], [-11.81, 0.0, 8.6], [-11.81, 1.48, 10.66], [-0.0, 4.47, 10.66], [-9.84, 2.98, 10.66], [-9.84, 4.46, 12.61], [-9.84, 1.5, 12.63], [-0.0, 0.0, 12.62], [-0.01, 1.52, 14.56], [-0.0, 4.45, 14.55], [-9.84, 2.99, 14.67], [-9.84, 4.52, 16.51], [-9.84, 1.36, 16.54], [-0.02, 0.03, 16.52], [-9.83, 4.37, 33.5], [-9.85, 1.38, 33.61], [-8.35, 5.86, 31.67], [-11.31, 5.86, 31.67], [-9.83, 1.39, 31.58], [-8.36, 5.85, 29.54], [-11.3, 5.86, 29.54], [-9.84, 4.36, 29.57], [-9.83, 1.39, 27.53], [-8.36, 5.86, 27.44], [-11.31, 5.86, 27.44], [-9.83, 4.37, 25.45], [-9.83, 1.39, 25.45], [-8.37, 5.86, 23.47], [-11.3, 5.86, 23.47], [-9.83, 1.39, 23.39], [-8.32, 5.83, 21.32], [-11.34, 5.84, 21.32], [-9.84, 4.37, 21.38], [-9.84, 1.43, 19.22], [-8.33, 5.87, 19.3], [-11.34, 5.87, 19.3], [-3.92, 4.37, 33.5], [-3.94, 1.38, 33.61], [-2.45, 5.86, 31.67], [-5.41, 5.86, 31.67], [-3.93, 1.39, 31.58], [-2.45, 5.85, 29.54], [-5.4, 5.86, 29.54], [-3.93, 4.36, 29.57], [-3.93, 1.39, 27.53], [-2.45, 5.86, 27.44], [-5.4, 5.86, 27.44], [-3.93, 4.37, 25.45], [-3.93, 1.39, 25.45], [-2.45, 5.87, 23.51], [-5.4, 5.87, 23.51], [-3.93, 1.39, 23.41], [-2.4, 5.79, 21.37], [-5.45, 5.79, 21.37], [-3.93, 4.36, 21.44], [-3.93, 1.4, 18.86], [-2.52, 5.91, 19.4], [-5.34, 5.9, 19.4], [-0.97, 1.39, 33.5], [-0.99, 4.36, 33.61], [-11.31, 2.88, 31.67], [-2.45, 2.88, 31.67], [-0.97, 4.37, 31.58], [-11.31, 2.87, 29.54], [-2.44, 2.89, 29.54], [-0.98, 1.39, 29.57], [-0.97, 4.37, 27.53], [-11.31, 2.88, 27.44], [-2.45, 2.88, 27.44], [-0.97, 1.39, 25.45], [-0.97, 4.37, 25.45], [-11.3, 2.88, 23.46], [-2.45, 2.86, 23.49], [-0.97, 4.37, 23.38], [-11.34, 2.9, 21.31], [-2.4, 2.94, 21.35], [-0.98, 1.39, 21.41], [-1.02, 4.36, 19.27], [-11.33, 2.9, 19.26], [-2.51, 2.86, 19.33], [-6.88, 1.39, 33.5], [-6.89, 4.36, 33.61], [-5.4, 2.88, 31.67], [-8.36, 2.88, 31.67], [-6.88, 4.37, 31.58], [-5.4, 2.87, 29.54], [-8.35, 2.89, 29.54], [-6.88, 1.39, 29.57], [-6.88, 4.37, 27.53], [-5.4, 2.88, 27.44], [-8.36, 2.88, 27.44], [-6.88, 1.39, 25.45], [-6.88, 4.37, 25.45], [-5.4, 2.87, 23.49], [-8.37, 2.87, 23.46], [-6.89, 4.37, 23.38], [-5.45, 2.94, 21.35], [-8.32, 2.91, 21.31], [-6.87, 1.39, 21.41], [-6.83, 4.36, 19.28], [-5.34, 2.86, 19.33], [-8.34, 2.89, 19.27]], "relaxed_positions_A": [[-7.88, 1.57, 6.78], [-7.88, 4.38, 6.79], [-5.91, 2.98, 6.71], [-5.91, 4.48, 8.73], [-5.91, 1.47, 8.72], [-7.88, 0.0, 8.6], [-7.88, 1.48, 10.66], [-7.88, 4.47, 10.66], [-5.91, 2.98, 10.66], [-5.9, 4.45, 12.64], [-5.9, 1.49, 12.63], [-7.87, 0.0, 12.63], [-7.86, 1.51, 14.58], [-7.87, 4.44, 14.56], [-5.9, 2.97, 14.68], [-5.96, 4.55, 16.56], [-5.87, 1.43, 16.58], [-7.87, 0.01, 16.54], [-3.94, 1.57, 6.78], [-3.94, 4.38, 6.79], [-1.97, 2.98, 6.71], [-1.97, 4.48, 8.73], [-1.97, 1.47, 8.72], [-3.94, 0.0, 8.6], [-3.94, 1.48, 10.66], [-3.94, 4.47, 10.66], [-1.97, 2.98, 10.66], [-1.97, 4.45, 12.64], [-1.97, 1.49, 12.63], [-3.94, 5.94, 12.63], [-3.94, 1.5, 14.56], [-3.94, 4.45, 14.6], [-1.98, 2.97, 14.68], [-1.92, 4.55, 16.56], [-2.01, 1.43, 16.58], [-3.94, 5.94, 16.55], [-0.0, 1.57, 6.78], [-0.0, 4.38, 6.79], [-9.85, 2.98, 6.71], [-9.85, 4.48, 8.73], [-9.85, 1.47, 8.72], [-11.81, 0.0, 8.6], [-11.81, 1.48, 10.66], [-0.0, 4.47, 10.66], [-9.84, 2.98, 10.66], [-9.85, 4.46, 12.63], [-9.84, 1.49, 12.64], [-0.0, 0.0, 12.63], [-0.02, 1.51, 14.58], [-0.0, 4.44, 14.56], [-9.84, 2.96, 14.66], [-9.85, 4.51, 16.5], [-9.84, 1.34, 16.54], [-0.01, 0.01, 16.54], [-9.83, 4.4, 33.47], [-9.85, 1.41, 33.59], [-8.36, 5.89, 31.65], [-11.31, 5.88, 31.64], [-9.84, 1.42, 31.55], [-8.36, 5.88, 29.52], [-11.31, 5.89, 29.52], [-9.84, 4.39, 29.54], [-9.84, 1.42, 27.51], [-8.36, 5.88, 27.41], [-11.31, 5.88, 27.41], [-9.83, 4.39, 25.43], [-9.84, 1.42, 25.43], [-8.36, 5.89, 23.45], [-11.31, 5.88, 23.45], [-9.83, 1.42, 23.34], [-8.34, 5.88, 21.31], [-11.33, 5.89, 21.32], [-9.83, 4.4, 21.34], [-9.84, 1.44, 19.19], [-8.34, 5.89, 19.28], [-11.32, 5.89, 19.28], [-3.92, 4.4, 33.47], [-3.94, 1.41, 33.59], [-2.45, 5.89, 31.65], [-5.41, 5.88, 31.64], [-3.93, 1.42, 31.55], [-2.45, 5.88, 29.52], [-5.4, 5.89, 29.52], [-3.93, 4.39, 29.54], [-3.93, 1.42, 27.51], [-2.45, 5.88, 27.41], [-5.4, 5.88, 27.41], [-3.93, 4.39, 25.43], [-3.93, 1.42, 25.43], [-2.45, 5.89, 23.48], [-5.4, 5.89, 23.48], [-3.93, 1.42, 23.36], [-2.44, 5.86, 21.34], [-5.42, 5.86, 21.34], [-3.93, 4.39, 21.37], [-3.93, 1.44, 18.89], [-2.49, 5.9, 19.36], [-5.37, 5.9, 19.35], [-0.97, 1.42, 33.47], [-0.99, 4.39, 33.59], [-11.31, 2.91, 31.65], [-2.45, 2.9, 31.64], [-0.97, 4.39, 31.55], [-11.31, 2.9, 29.52], [-2.45, 2.91, 29.52], [-0.98, 1.41, 29.54], [-0.97, 4.39, 27.51], [-11.31, 2.91, 27.41], [-2.45, 2.9, 27.41], [-0.97, 1.42, 25.43], [-0.98, 4.39, 25.43], [-11.31, 2.91, 23.44], [-2.45, 2.9, 23.47], [-0.97, 4.4, 23.35], [-11.33, 2.91, 21.3], [-2.44, 2.93, 21.33], [-0.98, 1.42, 21.36], [-1.0, 4.4, 19.23], [-11.32, 2.91, 19.25], [-2.49, 2.89, 19.31], [-6.88, 1.42, 33.47], [-6.89, 4.39, 33.59], [-5.4, 2.91, 31.65], [-8.36, 2.9, 31.64], [-6.88, 4.39, 31.55], [-5.4, 2.9, 29.52], [-8.35, 2.91, 29.52], [-6.89, 1.41, 29.54], [-6.88, 4.39, 27.51], [-5.4, 2.91, 27.41], [-8.36, 2.9, 27.41], [-6.88, 1.42, 25.43], [-6.88, 4.39, 25.43], [-5.41, 2.9, 23.47], [-8.36, 2.91, 23.44], [-6.88, 4.4, 23.35], [-5.42, 2.93, 21.33], [-8.34, 2.92, 21.3], [-6.87, 1.42, 21.36], [-6.85, 4.4, 19.23], [-5.37, 2.89, 19.31], [-8.35, 2.91, 19.25]], "largest_force_eV_per_A": 0.068}, "run_times": ["structure search with the learned potential PET-MAD and D3 (142 atoms): 301 s on 16 vCPUs (AMD EPYC).", "r²SCAN+rVV10 relaxation of a slab in our DFT code, 5 runs (54 to 142 atoms): 115 to 1,055 s each on 16 vCPUs (AMD EPYC, Intel Xeon).", "r²SCAN+rVV10 single point of a slab in our DFT code, 5 runs (54 to 142 atoms): 54 to 414 s each on 16 vCPUs (AMD EPYC)."]}